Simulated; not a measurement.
{"series": "Monolayers with Ag as an adatom", "what_changes": "the host", "about": "These values are gathered from the members' own records, and the series may have further members that aren't given here. A pair of members is compared in the methods that have both. The methods disagree on it if two put it in opposite orders, each by more than any stated margin, and it's otherwise too close to tell if one is within that margin. Signs are counted likewise. A percentage is null where the mean size is within the margin. Agreement between methods doesn't show that they're right.", "quantities": [{"quantity": "the neutral defect's formation energy, with every element from its own phase, in eV", "methods_and_checks": ["Plane-wave DFT, of single defects or pairs in free-standing monolayers, in cells of 72 to 252 sites at Γ, with no spin–orbit coupling. Each charge's lowest shape and spin was searched for, and charged cells are corrected to a lone defect. HSE06, r²SCAN+rVV10 and rev-vdW-DF2 are relaxed on their own lattices. The screened hybrid, whose exact exchange follows the sheet's screening, is a single point on HSE06's structure. X_Y is X on a site of Y, v a vacancy, ad an adatom and i an interstitial. The levels missed their lab check, by about 15% of the gap against 12 that were measured on substrates, and ordered those no better than chance. HSE06's type of doping was right in 24 of 26 cases. No formation energy was checked against a measurement."], "members": [{"member": "Ag_ad in MoS₂", "HSE06": 2.02, "r²SCAN+rVV10": 2.29, "rev-vdW-DF2": 2.04}, {"member": "Ag_ad in WS₂", "HSE06": 2.15, "r²SCAN+rVV10": 2.45, "rev-vdW-DF2": 2.18}, {"member": "Ag_ad in WSe₂", "HSE06": 2.12, "r²SCAN+rVV10": 2.45, "rev-vdW-DF2": 2.17}, {"member": "Ag_ad in MoSe₂", "HSE06": 2.01, "r²SCAN+rVV10": 2.32, "rev-vdW-DF2": 2.06}, {"member": "Ag_ad in h-BN", "note": "At the charge 0, r²SCAN+rVV10 has another shape or spin than HSE06, and rev-vdW-DF2 starts from that.", "HSE06": 2.36, "r²SCAN+rVV10": 2.87, "rev-vdW-DF2": 2.57}, {"member": "Ag_ad in InSe", "note": "In rev-vdW-DF2 a carrier spreads over the cell, unlike in HSE06.", "HSE06": 1.86, "r²SCAN+rVV10": 2.23, "rev-vdW-DF2": 1.74}, {"member": "Ag_ad in phosphorene", "HSE06": 1.52, "r²SCAN+rVV10": 1.66, "rev-vdW-DF2": 1.42}, {"member": "Ag_ad in HfS₂", "note": "A carrier spreads over the cell, so this value depends on the cell's size. In r²SCAN+rVV10 it moves by +0.05 eV from Γ to the zone's boundary.", "HSE06": 1.45, "r²SCAN+rVV10": 1.68, "rev-vdW-DF2": 1.45}, {"member": "Ag_ad in ZrS₂", "note": "A carrier spreads over the cell, so this value depends on the cell's size. In r²SCAN+rVV10 it moves by +0.06 eV from Γ to the zone's boundary. At the charge 0, r²SCAN+rVV10 has another shape or spin than HSE06, and rev-vdW-DF2 starts from that.", "HSE06": 1.2, "r²SCAN+rVV10": 1.4, "rev-vdW-DF2": 1.22}, {"member": "Ag_ad in HfSe₂", "note": "A carrier spreads over the cell, so this value depends on the cell's size. In r²SCAN+rVV10 it moves by +0.06 eV from Γ to the zone's boundary.", "HSE06": 1.36, "r²SCAN+rVV10": 1.63, "rev-vdW-DF2": 1.4}, {"member": "Ag_ad in ZrSe₂", "note": "A carrier spreads over the cell, so this value depends on the cell's size. In r²SCAN+rVV10 it moves by +0.06 eV from Γ to the zone's boundary.", "HSE06": 1.09, "r²SCAN+rVV10": 1.35, "rev-vdW-DF2": 1.15}, {"member": "Ag_ad in PtS₂", "HSE06": 1.53, "r²SCAN+rVV10": 1.72, "rev-vdW-DF2": 1.55}, {"member": "Ag_ad in SnS₂", "note": "The defect overlaps its images, so this value depends on the cell's size. In r²SCAN+rVV10 it moves by +0.13 eV from Γ to the zone's boundary. In r²SCAN+rVV10 and rev-vdW-DF2 a carrier spreads over the cell, unlike in HSE06.", "HSE06": 1.18, "r²SCAN+rVV10": 1.38, "rev-vdW-DF2": 1.03}, {"member": "Ag_ad in SnSe₂", "note": "A carrier spreads over the cell, so this value depends on the cell's size. In r²SCAN+rVV10 it moves by +0.15 eV from Γ to the zone's boundary.", "HSE06": 0.8, "r²SCAN+rVV10": 1.05, "rev-vdW-DF2": 0.75}, {"member": "Ag_ad in PdSe₂", "HSE06": 1.57, "r²SCAN+rVV10": 1.64, "rev-vdW-DF2": 1.55}, {"member": "Ag_ad in GaSe", "HSE06": 2.13, "r²SCAN+rVV10": 2.5, "rev-vdW-DF2": 2.1}, {"member": "Ag_ad in GaS", "HSE06": 2.26, "r²SCAN+rVV10": 2.62, "rev-vdW-DF2": 2.26}, {"member": "Ag_ad in MoSSe on the S face", "HSE06": 1.94, "r²SCAN+rVV10": 2.22, "rev-vdW-DF2": 1.98}], "agreement": {"margin": 0.1, "all methods": {"on_each_member's_sign": {"agree": 18, "disagree": 0}, "on_each_pair's_order": {"agree": 125, "disagree": 0, "too_close_to_tell": 28}}, "r²SCAN+rVV10 against HSE06": {"on_each_member's_sign": {"agree": 18, "disagree": 0}, "on_each_pair's_order": {"agree": 129, "disagree": 0, "too_close_to_tell": 24}, "mean_difference": 0.273, "mean_absolute_difference_as_percent_of_the_mean_size": 16.1, "mean_absolute_difference_in_changes_between_members_as_percent_of_their_mean_size": 20.9}, "rev-vdW-DF2 against HSE06": {"on_each_member's_sign": {"agree": 18, "disagree": 0}, "on_each_pair's_order": {"agree": 129, "disagree": 0, "too_close_to_tell": 24}, "mean_difference": 0.00389, "mean_absolute_difference_as_percent_of_the_mean_size": 3.3, "mean_absolute_difference_in_changes_between_members_as_percent_of_their_mean_size": 16.1}}}, {"quantity": "the (+1/0) level, in eV above the middle of each method's own gap"}, {"quantity": "the (0/-1) level, in eV above the middle of each method's own gap"}]}